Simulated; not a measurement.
{"formula": "BaGaTeO6", "space_group": "P-31c", "property": "phonon spectrum", "method": {"name": "harmonic phonons by finite displacements in r²SCAN", "program": "The DFT code for the forces and phonopy 4.13 for the interpolation, with our own scripts for the force constants and sums", "known_error": "In our tests on crystals that r²SCAN makes magnetic metals, the highest optical frequency at Γ, without any longitudinal shift, was typically 4% from the measured one and at worst 19% (12 crystals), but it gave a stable ferromagnet (hcp Co) a large imaginary mode in two programs."}, "notes": ["The force constants are from frozen waves at 4 distinct wavevectors, on a superlattice that is at least 10 Å across. The softest waves were calculated again with more k-points.", "The electrons are smeared by 0.15 eV, which weakens any anomaly that comes from the Fermi surface.", "The sums over the modes are given whether or not the crystal survives to each temperature, and leave out anharmonicity, thermal expansion, the electrons' part and the spins' part.", "The k-points can move a metal's low modes far: in our tests a denser mesh raised one by half in one metal, and made a large imaginary one real in another.", "The spectrum is that of this magnetic state, and weak moments that the real metal lacks could hide an instability.", "An instability that the Fermi surface causes between the calculated wavevectors could be missed, as could a weak one to a uniform strain.", "The Debye temperature is that of a Debye spectrum with the same mean frequency, and can lie far from the usual one, which rests on the sound waves.", "The dispersion's lines are in the reciprocal axes of the conventional cell, and run from Γ up to the wave that doubles the primitive cell. A point with * is interpolated, which is least sure for the lowest branches, and can make a real mode imaginary.", "The values leave out spin–orbit coupling.", "The remaining notes are on the crystal's structure and ground state.", "Without a U, r²SCAN can turn an insulating oxide or halide with moments into a metal.", "r²SCAN can give a metal moments that are too large, or that the real one lacks, and can choose the wrong order."], "caution": "Some of these results are doubtful; see the notes after them.", "structure": {"cell": {"a": 5.228, "c": 11.429}, "sites": [["Ba", "2b", 0, 0, 0], ["Ga", "2c", "1/3", "2/3", 0.25], ["Te", "2d", "2/3", "1/3", 0.25], ["O", "12i", 0.0078, 0.3928, 0.6543]], "relaxed_in": "r²SCAN", "starting_structure": "a calculated one from the Alexandria database"}, "values": {"has_imaginary_modes": false, "highest_frequency_cm-1": 687, "optical_frequencies_at_gamma_cm-1": [57, 57, 78, 78, 92, 93, 93, 102, 111, 142, 142, 143, 143, 164, 167, 196, 196, 203, 203, 221, 226, 247, 257, 268, 268, 275, 275, 358, 358, 361, 361, 405, 425, 478, 478, 480, 480, 545, 566, 566, 567, 567, 568, 639, 644, 657, 657, 664, 664, 672, 687], "frequencies_at_zone_boundary_cm-1": {"A": [35, 35, 35, 35, 59, 59, 88, 88, 88, 88, 109, 109, 140, 140, 140, 140, 166, 166, 200, 200, 200, 200, 223, 223, 253, 253, 272, 272, 272, 272, 359, 359, 359, 359, 411, 411, 478, 478, 478, 478, 559, 559, 566, 566, 566, 566, 641, 641, 661, 661, 661, 661, 681, 681], "M": [39, 53, 57, 68, 75, 76, 96, 100, 100, 109, 117, 129, 152, 152, 162, 181, 182, 184, 194, 196, 218, 223, 227, 231, 240, 240, 268, 269, 290, 292, 360, 367, 380, 388, 405, 406, 476, 477, 493, 499, 526, 526, 568, 571, 589, 591, 618, 619, 648, 658, 661, 668, 673, 674], "L": [51, 51, 64, 64, 70, 70, 98, 98, 105, 105, 123, 123, 152, 152, 171, 171, 182, 182, 195, 195, 221, 221, 229, 229, 240, 240, 268, 268, 291, 291, 363, 363, 384, 384, 405, 405, 476, 476, 496, 496, 526, 526, 569, 569, 590, 590, 618, 618, 653, 653, 666, 666, 672, 672]}, "dispersion_cm-1": {"(ζ, 0, 0)": {"ζ = 0": [0, 0, 0, 57, 57, 78, 78, 92, 93, 93, 102, 111, 142, 142, 143, 143, 164, 167, 196, 196, 203, 203, 221, 226, 247, 257, 268, 268, 275, 275, 358, 358, 361, 361, 405, 425, 478, 478, 480, 480, 545, 566, 566, 567, 567, 568, 639, 644, 657, 657, 664, 664, 672, 688], "ζ = 1/4*": [23, 53, 59, 70, 72, 74, 88, 88, 98, 105, 120, 124, 136, 142, 159, 161, 164, 166, 197, 200, 208, 216, 229, 232, 236, 241, 274, 279, 281, 285, 360, 362, 365, 367, 405, 420, 479, 479, 483, 486, 538, 551, 567, 570, 572, 574, 632, 636, 653, 659, 663, 666, 670, 681], "ζ = 1/2": [39, 53, 57, 68, 75, 76, 96, 100, 100, 109, 117, 129, 152, 152, 162, 181, 182, 184, 194, 196, 218, 223, 227, 231, 240, 240, 268, 269, 290, 292, 360, 367, 380, 388, 405, 406, 476, 477, 493, 499, 526, 526, 568, 571, 589, 591, 618, 619, 648, 658, 661, 668, 673, 674]}, "(ζ, ζ, 0)": {"ζ = 0": [0, 0, 0, 57, 57, 78, 78, 92, 93, 93, 102, 111, 142, 142, 143, 143, 164, 167, 196, 196, 203, 203, 221, 226, 247, 257, 268, 268, 275, 275, 358, 358, 361, 361, 405, 425, 478, 478, 480, 480, 545, 566, 566, 567, 567, 568, 639, 644, 657, 657, 664, 664, 672, 688], "ζ = 1/3*": [59, 59, 66, 66, 94, 94, 95, 101, 108, 108, 110, 114, 157, 159, 159, 173, 173, 173, 209, 213, 213, 214, 221, 221, 251, 251, 257, 257, 307, 308, 363, 364, 385, 385, 402, 402, 475, 478, 505, 505, 519, 519, 566, 570, 595, 595, 613, 613, 650, 650, 668, 668, 668, 675], "ζ = 1/2": [39, 53, 57, 68, 75, 76, 96, 100, 100, 109, 117, 129, 152, 152, 162, 181, 182, 184, 194, 196, 218, 223, 227, 231, 240, 240, 268, 269, 290, 292, 360, 367, 380, 388, 405, 406, 476, 477, 493, 499, 526, 526, 568, 571, 589, 591, 618, 619, 648, 658, 661, 668, 673, 674]}, "(0, 0, ζ)": {"ζ = 0": [0, 0, 0, 57, 57, 78, 78, 92, 93, 93, 102, 111, 142, 142, 143, 143, 164, 167, 196, 196, 203, 203, 221, 226, 247, 257, 268, 268, 275, 275, 358, 358, 361, 361, 405, 425, 478, 478, 480, 480, 545, 566, 566, 567, 567, 568, 639, 644, 657, 657, 664, 664, 672, 688], "ζ = 1/4*": [18, 18, 31, 50, 50, 81, 82, 82, 92, 92, 106, 111, 141, 141, 142, 142, 165, 166, 197, 197, 202, 202, 221, 225, 249, 256, 269, 269, 274, 274, 358, 358, 360, 360, 406, 420, 478, 478, 479, 479, 549, 566, 566, 566, 567, 567, 640, 643, 658, 658, 663, 663, 675, 686], "ζ = 1/2": [35, 35, 35, 35, 59, 59, 88, 88, 88, 88, 109, 109, 140, 140, 140, 140, 166, 166, 200, 200, 200, 200, 223, 223, 253, 253, 272, 272, 272, 272, 359, 359, 359, 359, 411, 411, 478, 478, 478, 478, 559, 559, 566, 566, 566, 566, 641, 641, 661, 661, 661, 661, 681, 681]}}, "density_of_states": {"bin_width_cm-1": 40, "percent_of_modes": [1, 9, 10, 8, 8, 10, 7, 3, 1, 6, 4, 4, 4, 4, 8, 4, 11, 0]}, "mean_frequency_cm-1": 328, "mean_frequency_by_element_cm-1": {"Ba": 87, "Ga": 187, "Te": 197, "O": 413}, "debye_temperature_of_the_mean_frequency_K": 629, "widest_gap_cm-1": 47, "branch_groups": [{"branches": 18, "range_cm-1": [0, 184], "kinetic_energy_percent": {"Ba": 32, "Te": 23, "O": 22, "Ga": 22}}, {"branches": 12, "range_cm-1": [194, 311], "kinetic_energy_percent": {"O": 79, "Ga": 13}}, {"branches": 4, "range_cm-1": [353, 388], "kinetic_energy_percent": {"O": 94}}, {"branches": 2, "range_cm-1": [402, 425], "kinetic_energy_percent": {"O": 85}}, {"branches": 4, "range_cm-1": [472, 505], "kinetic_energy_percent": {"O": 93}}, {"branches": 6, "range_cm-1": [519, 595], "kinetic_energy_percent": {"O": 98}}, {"branches": 8, "range_cm-1": [613, 687], "kinetic_energy_percent": {"O": 94}}], "zero_point_energy_meV_per_atom": 60.9, "vibrational_free_energy_meV_per_atom": {"50 K": 61, "100 K": 58, "200 K": 46, "298 K": 26, "600 K": -72, "1000 K": -258}, "vibrational_entropy_J_per_K_mol_atoms": {"50 K": 2.4, "100 K": 7.1, "200 K": 15.9, "298 K": 23.0, "600 K": 38.2, "1000 K": 50.4}, "isochoric_heat_capacity_J_per_K_mol_atoms": {"50 K": 4.4, "100 K": 9.5, "200 K": 16.0, "298 K": 19.6, "600 K": 23.3, "1000 K": 24.3}, "isochoric_specific_heat_at_298_K_J_per_g_K": 0.41, "mean_on_site_force_constant_N_per_m": {"Ba": 71, "Ga": 183, "Te": 503, "O": 193}, "rms_displacement_along_one_axis_at_298_K_Å": {"Ba": 0.104, "Ga": 0.09, "Te": 0.083, "O": 0.107}, "rms_displacement_along_one_axis_at_0_K_Å": {"Ba": 0.04, "Ga": 0.041, "Te": 0.034, "O": 0.061}, "rms_displacement_by_axis_at_298_K_Å": {"Ba": {"c": 0.086, "perpendicular to c": 0.112}, "Ga": {"c": 0.099, "perpendicular to c": 0.084}, "Te": {"c": 0.092, "perpendicular to c": 0.078}, "O": {"c": 0.114, "perpendicular to c": 0.103}}}, "ground_state": {"method": "r²SCAN", "program": "dft", "energy_above_hull_meV_per_atom": 118, "magnetic_order": "ferromagnetic", "kind_of_order_is_decided_in_this_method": false}, "notes_on_the_results": {"notes": ["The zone's boundary is listed only where a wave doubles the cell. The softest mode there has 31% of its kinetic energy on Te, 26% on Ba, 24% on O and 18% on Ga, and moves the atoms mostly perpendicular to c.", "It's calculated as a metal, without LO–TO splitting, so if the real crystal has a gap, the top of each band of modes may be too low.", "The forces are those of its calculated ferromagnetic order at 0 K."]}, "run_times": {"this_property": ["r²SCAN single point, 54 runs (spin-polarised): from 17 s (18 atoms, 192 k-points) to 4.0 min (36 atoms, 192 k-points) on 16 vCPUs, summing to 72 min.", "phonopy, phonon spectrum and thermal properties from given force constants (18 atoms): 2 s on 4 vCPUs (AMD EPYC).", "phonopy, phonon density of states from given force constants (18 atoms): 2 s on 4 vCPUs (AMD EPYC).", "phonopy, phonon dispersion from given force constants (18 atoms): 2 s on 4 vCPUs (AMD EPYC).", "Together these used 19 vCPU-hours."]}}